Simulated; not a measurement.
{"formula": "Ag4CuF5", "space_group": "I4/m", "property": "surface energy and work function", "of": {"face": "(3 1 0)", "termination": "F, with F at 0.15 Å and Ag at 0.24 Å beneath it as cut"}, "method": {"name": "r²SCAN on a slab", "program": "dft", "known_error": "In our r²SCAN tests on four faces of Fe and Ni, work functions were 0.25 to 1.0 eV too low, and Fe's mean surface energy matched measurement; other magnets' are untested."}, "notes": ["The slab was started in the crystal's magnetic order, and no other was tried at the face.", "The surface stress is rough: in our test on one face of a metal, it went from 0.8 to 1.9 N/m with the mesh and the thickness.", "The moments are sizes, for each element's outermost atoms, however deep those lie. Each is within a sphere whose radius is about 0.4 of its atom's shortest bond, so a change in that bond at the face changes the value by that alone.", "The cut breaks 12.0 Ag–Ag (2.81 to 3.06 Å), 4.0 Ag–F (2.44 Å) and 4.0 Cu–F (2.15 Å) bonds per nm², for the two new faces together.", "The slab is bare and stoichiometric. A learned potential (PET-OMat) chose its cut and starting positions, from which r²SCAN relaxed it. A reconstruction may have been missed, and no other thickness was tried.", "The remaining notes are on the crystal's structure and ground state.", "Without a U, r²SCAN can turn an insulating oxide or halide with moments into a metal.", "r²SCAN can give a metal moments that are too large, or that the real one lacks, and can choose the wrong order."], "caution": "Some of these results are doubtful; see the notes after them.", "values": {"surface_energy_J_per_m2": 0.55, "work_function_eV": 5.51, "tensile_surface_stress_averaged_over_directions_N_per_m": 0.3, "outer_atoms_move_out_from_slab_middle_A": {"F": -0.26}, "moment_within_spheres_of_topmost_atoms_μB": {"Cu": 0.72}, "their_moment_within_spheres_in_the_crystal_μB": {"Cu": 0.78}}, "structure": {"cell": {"a": 8.691, "c": 3.724}, "sites": [["Ag", "8h", 0.1421, 0.405, 0], ["Cu", "2a", 0, 0, 0], ["F", "2b", 0, 0, 0.5], ["F", "8h", 0.1338, 0.8049, 0]], "relaxed_in": "r²SCAN", "starting_structure": "a calculated one from the Open Quantum Materials Database", "slab": {"atoms": 80, "thickness_A": 11.2, "surface_cell": {"a": 7.45, "b": 13.58, "gamma": 82.1}}}, "ground_state": {"method": "r²SCAN", "program": "dft", "energy_above_hull_meV_per_atom": 12, "magnetic_order": "antiferromagnetic"}, "notes_on_the_results": {"notes": ["Relaxing moves F atoms by up to 1.3 Å, so the values are of a face that has rearranged, and may no longer end as it was cut.", "The remaining notes are on the crystal's structure and ground state.", "In its magnetic order, a distortion strains the crystal by up to 2.8% and shifts atoms by up to 0.04 Å, which is averaged out in the structure that is given."]}, "run_times": {"this_property": ["The learned potential PET-OMat, first guess at the structure, which DFT may not use (20 atoms): 11 s on 4 vCPUs (AMD EPYC).", "The learned potential PET-OMat, screening and relaxations of candidate slabs, 3 runs (at most 96 atoms): from 2.0 min (1 face) to 12 min (10 faces) on 16 vCPUs (AMD EPYC), summing to 20 min.", "r²SCAN relaxation in a fixed cell, 4 runs (spin-polarised, cell with vacuum): from 2.2 min (60 atoms, 20 k-points, 7 steps) to 4.3 min (40 atoms, 30 k-points, 6 steps) on 16 vCPUs (AMD EPYC), summing to 13 min.", "r²SCAN single point, 7 runs (spin-polarised): from 99 s (20 atoms, 768 k-points) to 4.7 min (40 atoms, 72 k-points, cell with vacuum) on 16 vCPUs (AMD EPYC), summing to 23 min.", "Together these used 15 vCPU-hours.", "These runs were for 4 cuts of its faces together."]}}